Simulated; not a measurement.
{"formula": "AgCu3Pd4O12", "space_group": "Im-3", "property": "band gap", "method": {"name": "HSE06, without phonons or spin–orbit coupling", "program": "dft", "known_error": "In our tests HSE06 closed several narrow gaps, of up to 0.3 eV, and an optical one of 0.75 eV. A zero can also be false where the real crystal has a lower symmetry."}, "notes": ["The calculation keeps the crystal's symmetry, so it could miss a gap that needs orbitals or charges to order, or atoms to pair.", "The remaining notes are on the crystal's structure and ground state.", "r²SCAN binds monovalent Cu in oxides too weakly against divalent Cu and the metal, by about 0.1 eV for each Cu atom in our test against measurement. So it makes Cu₂O unstable against CuO and Cu, though the real one is stable."], "caution": "The crystal's structure or ground state is in some doubt; see the notes after the results.", "values": {"band_gap_eV": 0.0}, "structure": {"cell": {"a": 7.444}, "sites": [["Ag", "2a", 0, 0, 0], ["Cu", "6b", 0, 0.5, 0.5], ["Pd", "8c", 0.25, 0.25, 0.25], ["O", "24g", 0, 0.1723, 0.321]], "relaxed_in": "r²SCAN", "starting_structure": "a calculated one from the Open Quantum Materials Database"}, "ground_state": {"method": "r²SCAN", "program": "dft", "energy_above_hull_meV_per_atom": 58, "band_gap_eV": 0.0, "magnetic_order": "none"}, "notes_on_the_results": {"notes": ["The remaining notes are on the crystal's structure and ground state.", "By the formula's charges, there are holes on its Cu, its Ag or its anions, which r²SCAN may spread too far. So the real crystal may have moments or a gap, as most other salts with such holes do in our calculations."]}, "run_times": {"this_property": ["HSE06 single point with band energies (20 atoms, 5×5×5 k-mesh, bands at 5 k-points): 44 s on 16 vCPUs (AMD EPYC).", "HSE06 single point (20 atoms, 5×5×5 k-mesh): 35 s on 16 vCPUs (Intel Xeon).", "Together these used 21 vCPU-minutes."]}}